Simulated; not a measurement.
{"formula": "Ba3(Te2O5)(TeO3)Br2", "space_group": "Pnma", "property": "effective masses", "method": {"name": "r²SCAN without spin–orbit coupling or phonons, as the bare bands' conductivity masses, averaged over each edge's carriers at 300 K", "program": "The DFT code and BoltzTraP2 26.3.1"}, "notes": ["A carrier's mass is the harmonic mean over directions.", "The distance to the next band is the least at one k-point, among the states within 0.1 eV of the edge.", "Spin–orbit coupling on its heavy atoms can change the masses markedly.", "Values are capped at 50 mₑ. A heavier mass is only rough, and the interpolation's noise can make it far too light.", "Coordinates of k are in the reciprocal axes of the conventional cell.", "The remaining notes are on the crystal's structure and ground state.", "The gap in r²SCAN is typically 20 to 30% too narrow, by our tests."], "caution": "Some of these results are doubtful; see the notes after them.", "values": {"electron_mass_mₑ": 4.6, "electron_masses_by_direction_mₑ": {"along b": 3.0, "along a": 3.5, "along c": "over 50"}, "electron_density_of_states_mass_mₑ": 5.5, "effective_density_of_conduction_states_at_300_K_per_cm3": 3.2e+20, "conduction_bottom_at": "zone-boundary point k = (0, 0, 0.5)", "distance_to_the_next_conduction_band_eV": 0.0, "hole_mass_mₑ": 5.7, "hole_masses_by_direction_mₑ": {"along b": 2.1, "along a": 46, "along c": 47}, "hole_density_of_states_mass_mₑ": 11, "effective_density_of_valence_states_at_300_K_per_cm3": 8.8e+20, "valence_top_at": "near k = (0.5, 0.45, 0)", "distance_to_the_next_valence_band_eV": 0.0}, "structure": {"cell": {"a": 12.704, "b": 5.981, "c": 18.244}, "sites": [["Ba", "4c", 0.0405, 0.25, 0.1969], ["Ba", "4c", 0.3559, 0.25, 0.0825], ["Ba", "4c", 0.3721, 0.25, 0.5159], ["Te", "4c", 0.1292, 0.25, 0.8932], ["Te", "4c", 0.2557, 0.25, 0.7024], ["Te", "4c", 0.4589, 0.25, 0.8425], ["Br", "4c", 0.0977, 0.25, 0.5031], ["Br", "4c", 0.2507, 0.25, 0.3165], ["O", "4c", 0.197, 0.25, 0.9835], ["O", "4c", 0.3998, 0.25, 0.7428], ["O", "8d", 0.0339, 0.0172, 0.9118], ["O", "8d", 0.0451, 0.0129, 0.6811], ["O", "8d", 0.2098, 0.5196, 0.139]], "relaxed_in": "r²SCAN", "starting_structure": "a calculated one from the Materials Project"}, "ground_state": {"method": "r²SCAN", "program": "dft", "energy_above_hull_meV_per_atom": 0, "magnetic_order": "none"}, "notes_on_the_results": {"notes": ["Electrons, whose edge lies at the zone-boundary point k = (0, 0, 0.5): 2.95 mₑ along b, 3.49 along a and 52 along c, with a harmonic mean of 4.65. Their density-of-states mass, with all bands and valleys, is 5.46 mₑ. Two bands meet at the edge, to within 5 meV.", "The valence band comes within 0.02 eV of its top at a point near k = (0.11, 0.46, 0.14) too.", "Two bands meet at the valence top, to within 5 meV.", "HSE06 puts the conduction bottom at Γ, so the electrons' masses may differ from these.", "HSE06 puts the valence top near k = (0.11, 0.46, 0.14), so the holes' masses may differ from these.", "A check of the slopes at some points suggests that the interpolation makes the holes about 7% too light."], "on_the_method": {"known_error": "We have no test on bands as narrow as its electrons' and holes', whose masses depend strongly on the functional, and whose real carriers often hop as small polarons."}}, "run_times": {"this_property": ["r²SCAN single point with band energies, 6 runs (64 atoms, 8 k-points): from 13 s (bands at 2 k-points) to 5.2 min (bands at 320 k-points) on 16 vCPUs (AMD EPYC), summing to 14 min.", "BoltzTraP2, band interpolation and Boltzmann transport (64 atoms, 22 bands, 196 irreducible k-points): 8 s on 4 vCPUs (AMD EPYC).", "Together these used 3.7 vCPU-hours."]}}